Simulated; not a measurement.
{"property": "adsorption energy", "adsorbate": "Al(NMe2)3", "adsorbate_name": "tris(dimethylamido)aluminium", "adsorbate_formula": "C6H18AlN3", "surface": "bare TiN(100)", "series": ["Adsorption of compounds of Al on bare TiN(100), changing the ligands", "Adsorption of Al(NMe2)3 on the metals, nitrides and oxides that meet in selective deposition, changing the surface"], "definition": "The energy of the slab with one adsorbate, less those of the relaxed clean slab and the free adsorbate, so that a negative one means binding. It has no zero-point, thermal or spin–orbit term.", "method": "Plane-wave PAW DFT, with a dipole correction and Gaussian smearing of 0.2 eV, extrapolated to none. r²SCAN+rVV10 relaxed the slabs at a cutoff of 570 eV with a shifted 2×2 mesh, and their energies are single points with a Γ-centred 3×3 mesh. rev-vdW-DF2 and vdW-DF2 each relaxed the lowest structure and its references again, with no search of its own (so a looser form may be lower in it) and with the slab scaled to its own lattice, at 510 eV (570 for vdW-DF2). The free adsorbate is in a box, at Γ with 0.01 eV of smearing, relaxed from a conformer that the learned potential OrbMol chose. The DFT code's cutoffs are the middle of a smooth edge, and its single points have its search for lower electronic states. The slab's runs have no spin.", "slab": "The slab was cut from the bulk crystal, with 4 atomic layers. The lowest 2 are held at the bulk's places. Its cell has 52 Ti and 52 N, and one adsorbate on one side, which is 0.86 per nm².", "search": "The learned potential PET-MAD with D3 and another learned potential proposed poses from 240 starts and 48 further moves. DFT took a few steps in 6 trials, and went on to relax 2. The search was for the whole molecule, and didn't look for its reactions, whose products may lie much lower. Starts were put in contact, so a barrier may lie between the gas and a structure here.", "known_errors": "Against 5 measured energies of small molecules on RuO₂, IrO₂ and TiN, r²SCAN+rVV10 failed our check. It missed them by 0.47 eV on average (41% of their mean), mostly binding too strongly. The other methods' errors in the energies were 31% in rev-vdW-DF2, 17% in vdW-DF2 and 36% in RPBE. None of those adsorbates had Al. Against the RPA on its own structures, on Cu, Ru, Mo and TiN, r²SCAN+rVV10 bound molecules more strongly by 0.42 eV on average (44%, in 38 cases), and atoms and radicals by 0.45 eV (12%, in 17). rev-vdW-DF2 did so by 21% and 13%. In 70 random cases, two searches that were at least as thorough as this one differed by over 0.05 eV in five (by up to 1.2 eV, or about 50%), and in a sixth only one of them found a minimum with the molecule whole. So a lower structure is missed in a few per cent or more. In 25 cases, 1.3 to 2 times the area moved the energy by 0.02 eV on average (1%), and 0.19 at most. On ten metallic faces two more held layers moved CO's and O's energies by 0.06 eV on average (2%), and by 0.13 at most. ", "notes": ["The energies count from a single molecule, but its vapour can be largely dimers or larger clusters, from which it would bind less strongly."], "adsorption_energy_eV": {"r²SCAN+rVV10": -3.2, "rev-vdW-DF2": -2.78, "vdW-DF2": -2.22}, "agreement": "The 3 functionals agree on the sign. They span 0.98 eV, or 31% of r²SCAN+rVV10's value.", "log10_of_the_desorption_rate_per_s": {"about": "Only an estimate, which takes the binding energy for the barrier. Its prefactor of 1e16 per second is assumed, and could be off by two or three powers of ten. Each 0.1 eV of error in the energy is about another, and r²SCAN+rVV10 mostly binds too strongly, so the true rate is probably higher, and may lie outside the range. A reaction may come first.", "150 °C": {"r²SCAN+rVV10": -22, "range_over_the_functionals": [-22, -10]}, "300 °C": {"r²SCAN+rVV10": -12, "range_over_the_functionals": [-12, -4]}}, "in_r²SCAN+rVV10": {"geometry": {"about": "A bond here is a distance within 0.4 Å of the sum of two covalent radii, or 0.3 Å with H.", "binding": "2 of its N are each bonded to 1 Ti of the surface; its Al is bonded to 1 N of the surface.", "bonds_to_the_surface": {"adsorbate N (which had bonds to 2 C and 1 Al) to surface Ti (which had 5 N among its neighbours)": {"ang": [2.28, 2.32], "bond_index_ICOBI": [0.33, 0.31]}, "adsorbate Al (which had bonds to 3 N) to surface N (which had bonds to 5 Ti)": {"ang": [1.92], "bond_index_ICOBI": [0.64]}}, "height_of_its_lowest_Al_over_the_outermost_N_and_Ti_ang": 2.15, "its_most_changed_bonds_free_and_adsorbed_ang": {"Al–N": [[1.777, 1.909], [1.777, 1.9], [1.777, 1.819]], "C–N": [[1.447, 1.468], [1.447, 1.465], [1.447, 1.465], [1.447, 1.463]]}, "largest_move_in_the_slab_but_for_H_ang": {"N": 0.21}, "shortest_distance_to_its_periodic_images_ang": 4.03}, "parts_of_the_energy_eV": {"straining_the_slab": 0.5, "straining_the_adsorbate": 1.72, "between_its_periodic_images_without_the_slab": -0.02, "joining_the_two_in_those_shapes": -5.4}, "rVV10's_term_within_the_whole_eV": -0.94, "bader_charges_e": {"net_on_the_adsorbate's_atoms": 0.05, "at_its_closest_bonds_before_and_after": {"adsorbate Al (which had bonds to 3 N)": [2.46, 2.5], "surface N (which had bonds to 5 Ti)": [-1.78, -2.05], "adsorbate N (which had bonds to 2 C and 1 Al)": [-1.51, -1.42], "surface Ti (which had 5 N among its neighbours)": [1.84, 1.88]}}, "dipole_of_the_free_adsorbate_debye": 0.0, "work_function_clean_and_covered_eV": [2.78, 2.6], "d_band_centre_of_the_clean_site_from_the_fermi_level_eV": {"Ti": 0.83}, "other_relaxed_structures": [{"binding": "Its Al is bonded to 1 N of the surface; 3 of its N are each bonded to 1 Ti of the surface.", "closest_bonds": ["adsorbate Al (which had bonds to 3 N) to surface N (which had bonds to 5 Ti), 1.91 Å", "adsorbate N (which had bonds to 2 C and 1 Al) to surface Ti (which had 5 N among its neighbours), 2.32 Å"], "energy_from_the_same_zero_eV": -3.09}], "structure": {"about": "In Å, from the slab's nearest atom, with z along the outward normal.", "cell_ang": [[10.77, 0.0, 0.0], [0.0, 10.77, 0.0], [0.0, 0.0, 30.0]], "adsorbate": ["Al 0.22 0.41 1.87", "C -0.59 -2.20 2.92", "N -0.61 -0.76 2.99", "C -0.89 -0.34 4.35", "H -1.58 -2.64 3.13", "H -0.32 -2.56 1.92", "H 0.12 -2.65 3.63", "H -0.75 0.73 4.47", "H -0.22 -0.84 5.07", "H -1.92 -0.58 4.65", "C 2.57 -0.85 2.66", "N 2.12 0.39 2.02", "C 2.93 1.46 2.61", "H 2.45 -0.81 3.75", "H 3.63 -1.04 2.45", "H 2.01 -1.71 2.29", "H 4.00 1.22 2.53", "H 2.77 2.41 2.10", "H 2.71 1.61 3.68", "C 0.20 3.29 2.61", "N -0.52 2.15 2.05", "C -1.88 2.22 2.58", "H 1.18 3.41 2.14", "H 0.36 3.18 3.70", "H -0.37 4.21 2.45", "H -2.46 1.33 2.33", "H -2.41 3.09 2.17", "H -1.88 2.34 3.67"], "nearest_atoms_of_the_slab": ["N 0.00 0.00 0.00", "Ti 2.18 0.42 -0.25", "Ti -0.45 2.18 -0.27", "Ti 0.42 -2.12 -0.37", "N -1.67 -2.48 -0.24", "N 1.67 2.51 -0.23", "N 2.50 -1.66 -0.25", "N -2.50 1.67 -0.26", "Ti -2.92 3.75 -0.38", "Ti 3.74 2.93 -0.37", "N -0.84 4.18 -0.23", "Ti 1.25 4.60 -0.37", "N 4.17 0.84 -0.23", "N 0.83 -4.13 -0.21", "Ti 4.59 -1.24 -0.38", "Ti -1.25 -4.56 -0.38", "Ti -2.12 -0.42 -0.35", "Ti -4.56 1.26 -0.38", "Ti 2.91 -3.71 -0.38", "N 3.32 4.99 -0.21", "N -4.97 3.33 -0.22", "N -4.14 -0.82 -0.21", "N -3.32 5.81 -0.22", "N 4.98 -3.31 -0.22"]}}, "as_the_other_functionals_relaxed_it": {"rev-vdW-DF2": {"lattice_longer_by_percent": 0.1, "bond_from_its_N_to_Ti_ang": 2.29}, "vdW-DF2": {"lattice_longer_by_percent": 2.5, "binding": "Its Al is bonded to 1 N of the surface; 2 of its N are each bonded to 1 Ti of the surface.", "bond_from_its_Al_to_N_ang": 1.94}}, "orbital_levels_from_the_vacuum_eV": {"about": "An empty level within 1.2 eV of the vacuum is left out.", "r²SCAN+rVV10": {"free_adsorbate": {"highest_filled": -4.85}}}, "runs_below": "They are those on the slab with its adsorbate, and any that ran out of memory. The references' had like inputs, and are left out with their warnings. The first steps were stopped after six on purpose, which the DFT code can call a failure.", "run_times": ["run in the DFT code that needed more memory: 45 s on 8 vCPUs (AMD EPYC).", "relaxations with a learned potential, and not DFT (132 atoms): 45 s on one shared H100.", "search for poses with the learned potential PET-MAD-S 1.6.0 and D3 (132 atoms): 1,197 s on 16 vCPUs (Intel Xeon).", "r²SCAN+rVV10 first steps from several poses in the DFT code, 2 runs (132 atoms): 612 to 1,458 s each on 8 vCPUs (AMD EPYC).", "r²SCAN+rVV10 relaxation, 2 runs (132 atoms): 332 to 843 s each on 8 vCPUs (AMD EPYC).", "r²SCAN+rVV10 single point, 2 runs (132 atoms): 377 to 667 s each on 16 vCPUs (Intel Xeon).", "rev-vdW-DF2 relaxation (132 atoms): 467 s on 8 vCPUs (AMD EPYC).", "rev-vdW-DF2 single point (132 atoms): 81 s on 16 vCPUs (AMD EPYC).", "vdW-DF2 relaxation (132 atoms): 492 s on 8 vCPUs (AMD EPYC).", "vdW-DF2 single point (132 atoms): 85 s on 16 vCPUs (AMD EPYC)."]}